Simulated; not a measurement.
{"formula": "Cs2Ni(SO4)2·6H2O", "space_group": "P2_1/c", "property": "effective masses", "method": {"name": "r²SCAN+U without spin–orbit coupling or phonons, as the bare bands' conductivity masses, averaged over each edge's carriers at 300 K", "program": "The DFT code and BoltzTraP2 26.3.1"}, "notes": ["A carrier's mass is the harmonic mean over directions.", "The distance to the next band is the least at one k-point, among the states within 0.1 eV of the edge.", "A density-of-states mass is that of one band with both spins which would hold as many carriers.", "The moments are held in their order, which a real crystal may have lost at 300 K. Another order, even of nearly the same energy, can halve or double a heavy mass.", "Values are capped at 50 mₑ. A heavier mass is only rough, and the interpolation's noise can make it far too light.", "These masses can depend strongly on the U, and with the same U two codes differed by a quarter in one of our tests. Real carriers in such a crystal may hop as small polarons, which are left out.", "Coordinates of k are in the reciprocal axes of the conventional cell.", "The remaining notes are on the crystal's structure and ground state.", "In our tests on oxides of divalent Mn or Ni, the gap in r²SCAN with a U was mostly too narrow, by up to 1.8 eV.", "r²SCAN+U can choose the wrong magnetic order, or give one to a crystal that really has none."], "caution": "Some of these results are doubtful; see the notes after them.", "structure": {"cell": {"a": 6.362, "b": 12.744, "c": 9.227, "beta": 106.93}, "sites": [["Cs", "4e", 0.3543, 0.1452, 0.6302], ["Ni", "2a", 0, 0, 0], ["H", "4e", 0.0152, 0.6809, 0.6493], ["H", "4e", 0.0737, 0.5942, 0.7745], ["H", "4e", 0.0844, 0.1283, 0.2344], ["H", "4e", 0.3079, 0.6383, 0.5234], ["H", "4e", 0.3145, 0.0977, 0.2076], ["H", "4e", 0.3331, 0.558, 0.404], ["S", "4e", 0.259, 0.6457, 0.1039], ["O", "4e", 0.0119, 0.1071, 0.8312], ["O", "4e", 0.0588, 0.6825, 0.1415], ["O", "4e", 0.1579, 0.1113, 0.1577], ["O", "4e", 0.1978, 0.5784, 0.9677], ["O", "4e", 0.2943, 0.563, 0.499], ["O", "4e", 0.3865, 0.7375, 0.0789], ["O", "4e", 0.3986, 0.5836, 0.2332]], "relaxed_in": "r²SCAN+U (U = 2.4 eV on Ni)", "starting_structure": "a calculated one from the Materials Project"}, "values": {"electron_mass_mₑ": "over 50", "electron_masses_by_direction_mₑ": {"along b": "over 50", "at 6° from c": "over 50", "at 6° from the normal to the bc plane": "over 50"}, "electron_density_of_states_mass_mₑ": 15, "effective_density_of_conduction_states_at_300_K_per_cm3": 1.5e+21, "conduction_bottom_at": "Γ", "distance_to_the_next_conduction_band_of_its_spin_eV": 0.0, "distance_to_the_conduction_bottom_of_the_other_spin_eV": 0.63, "hole_mass_mₑ": 8.9, "hole_masses_by_direction_mₑ": {"at 2° from c": 3.9, "at 2° from the normal to the bc plane": 15, "along b": "over 50"}, "hole_density_of_states_mass_mₑ": 6.5, "effective_density_of_valence_states_at_300_K_per_cm3": 4.1e+20, "valence_top_at": "zone-boundary point k = (0.5, 0, 0)", "distance_to_the_next_valence_band_of_its_spin_eV": 0.0, "distance_to_the_valence_top_of_the_other_spin_eV": 0.1}, "ground_state": {"method": "r²SCAN+U", "program": "dft", "energy_above_hull_meV_per_atom": 0, "magnetic_order": "ferromagnetic", "kind_of_order_is_decided_in_this_method": false}, "notes_on_the_results": {"notes": ["Electrons, whose edge lies at Γ: 65 mₑ along b, 96 at 6° from c and 350 at 6° from the normal to the bc plane, with a harmonic mean of 100. Their density-of-states mass, that of one band with both spins which would hold as many carriers as all their valleys do, is 15.3 mₑ. At the edge's own wavevector, the next band of its spin lies 0.04 eV higher. Among the states within 0.1 eV of the edge, that vertical distance falls to zero. The other spin's edge lies about 0.63 eV higher.", "Holes, whose edge lies at the zone-boundary point k = (0.5, 0, 0): 3.87 mₑ at 2° from c, 14.9 at 2° from the normal to the bc plane and 95 along b, with a harmonic mean of 8.93. Their density-of-states mass, that of one band with both spins which would hold as many carriers as all their valleys do, is 6.48 mₑ. At the edge's own wavevector, the next band of its spin lies 0.01 eV lower. Among the states within 0.1 eV of the edge, that vertical distance falls to zero. The other spin's edge lies about 0.10 eV lower.", "A check of the slopes at some points suggests that the interpolation makes the electrons about 8% too heavy.", "The remaining notes are on the crystal's structure and ground state.", "The magnetic order is undecided, since the lowest states are too close to rank with confidence."], "on_the_method": {"known_error": "We have no test on magnets or on bands as narrow as its electrons' and holes', whose masses depend strongly on the functional and the U, and whose real carriers often hop as small polarons."}}, "run_times": {"this_property": ["r²SCAN+U single point with band energies, 5 runs (62 atoms, 63 k-points, spin-polarised): from 35 s (bands at 2 k-points) to 4.7 min (bands at 320 k-points) on 16 vCPUs (AMD EPYC), summing to 13 min.", "BoltzTraP2, band interpolation and Boltzmann transport (62 atoms, 30 bands, 187 irreducible k-points): 4 s on 4 vCPUs (Intel Xeon).", "Together these used 3.5 vCPU-hours."]}}